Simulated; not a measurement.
{"formula": "Rb3YNp2S6", "space_group": "C2/m", "property": "relaxed structure and formation energy", "method": {"name": "r²SCAN+rVV10", "program": "dft", "known_error": "On compounds of Pa to Cm in our tests, with or without rVV10, it missed over 50 measured formation enthalpies by 0.07 to 0.08 eV per atom and 147 volumes by 2.2% on average."}, "notes": ["A learned potential took the relaxation's first steps, and DFT finished it. No distortion of lower symmetry was looked for, except any that an order of spins or orbitals brings, so the crystal may be unstable against one.", "The values with spin–orbit coupling rest on a further run, with no atom moved and the spins started along c. All the others leave it out. With Pa to Cm we haven't tested the coupling's effect on the formation energy against measurement, and it can differ much between functionals and between programs.", "The hull is built from a list of measured and predicted phases of these elements, in the same method. Most of those were relaxed by a learned potential and then loosely by DFT, which in a few left the potential's cell as it was.", "In our tests the cohesive energies of 22 transition metals missed by 0.4 eV per atom on average, and a compound carries its elements' errors in proportion.", "In our tests the cohesive energies of Th to Cm missed by up to 1 eV per atom.", "A label such as Rb1 counts that element's sites, in the structure's order.", "The formation energy is relative to bcc Rb, hcp Y (ferromagnetic in r²SCAN+rVV10, unlike the real metal; the moments lower that metal by about 40 meV per Y atom), α-Np and orthorhombic S₈.", "Our list of phases has no other structure of this formula, so none was compared.", "A partly filled 5f shell has several states in r²SCAN, and a calculation can end in one that is up to 0.1 eV per atom above the lowest, with another gap and another ranking of the magnetic orders.", "The moments on neptunium are the spins alone, without the orbital moment, which opposes the spin and is usually as large or larger. The real moments on neptunium, and their order, may be quite different, or they may vanish.", "Neptunium has no stable isotope, so this crystal is radioactive.", "With spin–orbit coupling a gap in r²SCAN+rVV10 is usually too narrow, so it needn't be nearer the real one than the gap without.", "r²SCAN+rVV10 can choose the wrong magnetic order, or give one to a crystal that really has none."], "caution": "Some of these results are doubtful; see the notes after them.", "structure": {"cell": {"a": 7.157, "b": 12.395, "c": 7.961, "beta": 107.44}, "sites": [["Rb", "2a", 0, 0, 0], ["Rb", "4g", 0, 0.3326, 0], ["Y", "2d", 0, 0.5, 0.5], ["Np", "4h", 0, 0.1666, 0.5], ["S", "4i", 0.2384, 0, 0.6959], ["S", "8j", 0.2287, 0.3366, 0.6956]], "relaxed_in": "r²SCAN+rVV10", "before_relaxation": {"source": "a calculated one from the Alexandria database", "space_group": "C2/m", "cell": {"a": 7.123, "b": 12.337, "c": 8.044, "beta": 107.17}, "sites": [["Rb", "2a", 0, 0, 0], ["Rb", "4g", 0, 0.334, 0], ["Y", "2d", 0, 0.5, 0.5], ["Np", "4h", 0, 0.1667, 0.5], ["S", "4i", 0.2307, 0, 0.6916], ["S", "8j", 0.2305, 0.3334, 0.6918]]}}, "values": {"formation_energy_eV_per_atom": -2.009, "energy_above_hull_meV_per_atom": 0, "cohesive_energy_eV_per_atom": 4.94, "band_gap_eV": 0.64, "gap_is_direct": false, "least_direct_gap_eV": 0.84, "density_g_per_cm3": 4.99, "volume_Å3_per_atom": 28.07, "magnetic_order": "ferromagnetic", "kind_of_order_is_decided_in_this_method": false, "net_moment_μB_per_formula_unit": 8.0, "formation_energy_with_spin_orbit_eV_per_atom": -1.977, "band_gap_with_spin_orbit_eV": 0.43, "dimensions_of_bonding": 3, "is_polar": false, "nearest_neighbours_Å": {"Y–S": 2.77, "Np–S": 2.83, "Rb–S": 3.31}, "neighbours": {"Rb1": "6 S (4 at 3.31 and 2 at 3.35 Å) [RbS₆ octahedron, angles 76 to 104°]", "Rb2": "6 S (4 at 3.31 and 2 at 3.35 Å) [RbS₆ octahedron, angles 76 to 103°]", "Y": "6 S at 2.77 Å [YS₆ octahedron, angles 86 to 94°]", "Np": "6 S at 2.83 Å [NpS₆ octahedron, angles 84 to 95°]", "S1": "1 Y at 2.77 Å, 2 Np at 2.83 Å and 3 Rb (2 at 3.31 and 1 at 3.35 Å)", "S2": "1 Y at 2.77 Å, 2 Np at 2.83 Å and 3 Rb (2 at 3.31 and 1 at 3.35 Å)"}, "lowest_mixture_of_other_formulas": [{"formula": "RbNpS2", "space_group": "R-3m", "share_of_atoms": 0.667, "formation_energy_eV_per_atom": -1.922, "structure_is_from": "Alexandria"}, {"formula": "RbYS2", "space_group": "R-3m", "share_of_atoms": 0.333, "formation_energy_eV_per_atom": -2.182, "structure_is_from": "the Materials Project"}], "energy_above_that_mixture_meV_per_atom": 0}, "notes_on_the_results": {"notes": ["Through its 6 S, Y shares edges with 6 Np. Through its 6 S, Np shares edges with 3 Y and 3 Np. That count leaves out Rb.", "The magnetic order is undecided, since the lowest states are too close to rank with confidence.", "The gap depends on the order: in r²SCAN+rVV10 and on the same k-points, another state, with opposed spins and no net moment, has a gap that is 0.14 eV wider.", "The band gap is indirect, from Γ to the zone-boundary point k = (0, 1, 0). Both edges of the gap belong to the majority spin. The least direct gap within one spin lies at the zone-boundary point k = (0.5, 0.5, −0.5). r²SCAN puts the filled 5f levels of neptunium too high and the empty ones too low, so the real gap may be much wider than r²SCAN's. Here k is in the reciprocal axes of the conventional cell.", "A run with spin–orbit coupling can settle in several states, so it was started both afresh and from the saved density of a run without the coupling. The start from the density gives the values with the coupling, since it ended 171 meV per Np atom below the fresh start, which had a gap of 0.06 eV. These starts can't rule out a still lower state. Each run that read the density was on the DFT code, and its time includes a repeat of the run that saved it."]}, "run_times": {"relaxation_and_ground_state": ["The learned potential PET-OMat, first guess at the structure, which DFT may not use (12 atoms): 8 s on 4 vCPUs (AMD EPYC).", "r²SCAN+rVV10 single point (12 atoms, 30 k-points, spin-polarised): 92 s on 4 vCPUs (Intel Xeon).", "r²SCAN+rVV10 single point, 17 runs (spin-polarised): from 15 s (12 atoms, 4×4×4 k-mesh, light settings) to 6.4 min (12 atoms, 63 k-points, light settings) on 16 vCPUs, summing to 21 min.", "r²SCAN+rVV10 relaxation (12 atoms, 4×4×4 k-mesh, spin-polarised, 6 steps): 2.2 min on 16 vCPUs (Intel Xeon).", "r²SCAN+rVV10 single point with band energies, 4 runs (12 atoms, spin-polarised): from 28 s (36 k-points, bands at 14 k-points) to 1.8 min (162 k-points, bands at 136 k-points) on 16 vCPUs, summing to 5.0 min.", "r²SCAN+rVV10+SOC single point with band energies, 3 runs (12 atoms, 36 k-points): from 5.2 min to 13 min (both of those: bands at 14 k-points) on 16 vCPUs (Intel Xeon), summing to 27 min.", "r²SCAN+rVV10+SOC single point with band energies (12 atoms, 36 k-points, with a search for the band edges over many further k-points): 62 min on 4 vCPUs (Intel Xeon).", "Together these used 19 vCPU-hours."]}}